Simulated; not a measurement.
{"material": "amorphous B₂O₃ on GaSb", "family": "amorphous insulators on silicon, germanium and other cubic channels", "design": {"channel": "GaSb", "host": "B", "guest": "B", "share": 0.3, "nitrogen": 0}, "what": "one periodic stack of amorphous B₂O₃ and GaSb(001), with two interfaces", "formula": "Ga48B80O132Sb40", "method": "A stack is periodic, with two abrupt interfaces on GaSb(001), and has no native oxide, interlayer, hydrogen or fixed charge. Both of the channel's faces end in Ga. The insulator has just enough extra anions to take the electrons of the faces' cut bonds. The insulator was melted and quenched between the faces by the learned potential PET-MAD, with every mass set to 25 u, under restraints that keep the channel whole, its back bonds free of anions, the anions apart and the film unpolarised. Then r²SCAN relaxed it for up to about eight steps at one k-point, with the channel's inner planes held, and lined up the two sides by the potentials at their atoms. The insulator's edges are medians over 6 cells of the glass alone, which PET-MAD quenched and r²SCAN relaxed. They are from PBE0 with 1/ε∞ of exact exchange, in one snapshot of PET-MAD's zero-point and 300 K vibrations. The channel's edges are HSE06's at r²SCAN's lattice, with the valence edge raised as spin–orbit coupling raises r²SCAN's. The code is our DFT code, but for the channel's lattice and spin–orbit shift and the glass's ε∞, which are VASP's.", "check_against_measurements": {"summary": "This method failed its check, against internal photoemission from one group on 12 channels and photoemission from seven groups on silicon. Between channels, a change in the insulator's conduction edge over the channel's valence edge was 0.68 eV off (root mean square), where 0.5 was allowed and predicting no change gives 0.70. A change of insulator was 0.69 eV off for electrons, against 0.64, and 0.87 for holes, against 0.92. Without silica, both were about twice as far off as predicting no change. Against internal photoemission, the conduction edges of insulators other than silica lay 0.5 eV too low on silicon, on average, and 0.5 eV too high on germanium. Barriers for holes were 0.7 eV too high on average, and Al₂O₃'s and HfO₂'s on silicon 0.9 to 2.3 eV too high. Nine of the alloy channels weren't compared, SiGe among them. The channel's gap, which the barrier for electrons subtracts, is unchecked, as are the density, the permittivity and the bonds.", "properties": {}}, "caveats": ["The potential feels no long-range field, and it sets where the ions near the interface end up, and so the interface's dipole. Melting eight pairs again in r²SCAN moved their mean barriers by up to 0.7 eV, and the standard errors leave that out.", "A stack has a gap if r²SCAN gives it over 0.3 eV at its one k-point. The others are averaged in, and the mean is unsound if they are the majority.", "By our own rule, a cell is partly crystallised if its cations' strongest Bragg peak is over half a perfect crystal's. Glassy ones have 0.15 to 0.4 of it, and some lie between.", "The hybrid's gaps of these glasses can miss those of real films by about 2 eV either way. Silica's is 9.9 eV against a measured 8.9 (Afanas'ev and Stesmans, 2000)."], "this_stack": {"electron_barrier_ev": 5.081, "hole_barrier_ev": 4.787, "r2scan_gap_at_one_k_point_ev": 0.056}, "mean_of_all_stacks": {"electron_barrier_ev": 4.149, "hole_barrier_ev": 5.718, "percent_with_a_gap": 80.0}, "partly_crystallised": false, "strongest_bragg_peak_of_the_cations": 0.122, "mean_atom_of_the_channel_faces": {"bonds_to_insulator_anions": 1.812, "bonds_to_insulator_cations": 0.0, "bonds_along_the_face": 0.125, "share_with_under_four_bonds": 0.188}, "largest_force_left_ev_angstrom": 0.644, "quench_ps": 13.8, "structure_from_learned_potential": {"lattice_angstrom": [[12.272, 0.0, 0.0], [0.0, 12.272, 0.0], [0.0, 0.0, 38.558]], "sites_fractional": [["Ga", 0.9787, 0.9696, 0.3957], ["Ga", 0.3044, 0.2787, 0.4024], ["Ga", 0.9753, 0.4683, 0.3928], ["Ga", 0.2996, 0.7694, 0.4096], ["Ga", 0.5116, 0.0064, 0.3883], ["Ga", 0.7386, 0.2144, 0.3977], ["Ga", 0.4745, 0.4817, 0.3808], ["Ga", 0.7771, 0.7854, 0.402], ["Sb", 0.1349, 0.3651, 0.3617], ["Sb", 0.3714, 0.1307, 0.3567], ["Sb", 0.1355, 0.8604, 0.3633], ["Sb", 0.3701, 0.6431, 0.3551], ["Sb", 0.6367, 0.3659, 0.358], ["Sb", 0.8777, 0.1169, 0.356], ["Sb", 0.6357, 0.8681, 0.3561], ["Sb", 0.8715, 0.6287, 0.3613], ["Ga", 0.0022, 0.2513, 0.3193], ["Ga", 0.2438, 0.9938, 0.3202], ["Ga", 0.005, 0.7474, 0.3205], ["Ga", 0.2461, 0.5004, 0.3194], ["Ga", 0.5024, 0.2509, 0.3177], ["Ga", 0.7503, 0.0006, 0.3168], ["Ga", 0.5032, 0.7529, 0.3165], ["Ga", 0.7526, 0.5018, 0.319], ["Sb", 0.125, 0.125, 0.2785], ["Sb", 0.375, 0.375, 0.2785], ["Sb", 0.125, 0.625, 0.2785], ["Sb", 0.375, 0.875, 0.2785], ["Sb", 0.625, 0.125, 0.2785], ["Sb", 0.875, 0.375, 0.2785], ["Sb", 0.625, 0.625, 0.2785], ["Sb", 0.875, 0.875, 0.2785], ["Ga", 0.0, 0.0, 0.2387], ["Ga", 0.25, 0.25, 0.2387], ["Ga", 0.0, 0.5, 0.2387], ["Ga", 0.25, 0.75, 0.2387], ["Ga", 0.5, 0.0, 0.2387], ["Ga", 0.75, 0.25, 0.2387], ["Ga", 0.5, 0.5, 0.2387], ["Ga", 0.75, 0.75, 0.2387], ["Sb", 0.125, 0.375, 0.1989], ["Sb", 0.375, 0.125, 0.1989], ["Sb", 0.125, 0.875, 0.1989], ["Sb", 0.375, 0.625, 0.1989], ["Sb", 0.625, 0.375, 0.1989], ["Sb", 0.875, 0.125, 0.1989], ["Sb", 0.625, 0.875, 0.1989], ["Sb", 0.875, 0.625, 0.1989], ["Ga", 0.0, 0.25, 0.1591], ["Ga", 0.25, 0.0, 0.1591], ["Ga", 0.0, 0.75, 0.1591], ["Ga", 0.25, 0.5, 0.1591], ["Ga", 0.5, 0.25, 0.1591], ["Ga", 0.75, 0.0, 0.1591], ["Ga", 0.5, 0.75, 0.1591], ["Ga", 0.75, 0.5, 0.1591], ["Sb", 0.125, 0.125, 0.1194], ["Sb", 0.375, 0.375, 0.1194], ["Sb", 0.125, 0.625, 0.1194], ["Sb", 0.375, 0.875, 0.1194], ["Sb", 0.625, 0.125, 0.1194], ["Sb", 0.875, 0.375, 0.1194], ["Sb", 0.625, 0.625, 0.1194], ["Sb", 0.875, 0.875, 0.1194], ["Ga", 0.9992, 0.0062, 0.0779], ["Ga", 0.2539, 0.2437, 0.0791], ["Ga", 0.9967, 0.5031, 0.0798], ["Ga", 0.249, 0.7504, 0.0784], ["Ga", 0.5019, 0.9997, 0.0786], ["Ga", 0.7488, 0.252, 0.0773], ["Ga", 0.4993, 0.5014, 0.0791], ["Ga", 0.7501, 0.7511, 0.0821], ["Sb", 0.1154, 0.3671, 0.0424], ["Sb", 0.3787, 0.1223, 0.0378], ["Sb", 0.1247, 0.8775, 0.0402], ["Sb", 0.3892, 0.6375, 0.038], ["Sb", 0.6304, 0.3904, 0.0385], ["Sb", 0.8741, 0.1298, 0.0368], ["Sb", 0.6284, 0.8686, 0.0427], ["Sb", 0.8689, 0.6293, 0.0433], ["Ga", 0.9746, 0.2783, 0.9961], ["Ga", 0.2711, 0.9694, 0.9993], ["Ga", 0.9667, 0.7775, 0.0045], ["Ga", 0.2801, 0.4691, 0.0167], ["Ga", 0.487, 0.2781, 0.0026], ["Ga", 0.7715, 0.9688, 0.0018], ["Ga", 0.5744, 0.7039, 0.9978], ["Ga", 0.7157, 0.5591, 0.9984], ["O", 0.2563, 0.2347, 0.8099], ["B", 0.4982, 0.0448, 0.5495], ["B", 0.452, 0.8394, 0.7827], ["O", 0.586, 0.2237, 0.8075], ["O", 0.1739, 0.583, 0.6461], ["O", 0.1905, 0.9687, 0.9096], ["B", 0.2931, 0.9634, 0.7709], ["O", 0.3944, 0.046, 0.5622], ["O", 0.8674, 0.1293, 0.5045], ["O", 0.5239, 0.3695, 0.8431], ["B", 0.3905, 0.103, 0.6753], ["B", 0.1838, 0.658, 0.577], ["O", 0.3765, 0.4056, 0.4028], ["O", 0.2124, 0.8217, 0.4579], ["O", 0.0182, 0.7407, 0.8355], ["B", 0.04, 0.8063, 0.8628], ["B", 0.2488, 0.2097, 0.6456], ["B", 0.6636, 0.3268, 0.6193], ["O", 0.6955, 0.7483, 0.4403], ["O", 0.8103, 0.3577, 0.7246], ["B", 0.8268, 0.2526, 0.7157], ["B", 0.0728, 0.8715, 0.6686], ["B", 0.9556, 0.1622, 0.4858], ["B", 0.8604, 0.6652, 0.7595], ["O", 0.3569, 0.62, 0.6698], ["B", 0.5548, 0.9245, 0.5947], ["B", 0.4919, 0.3105, 0.9311], ["O", 0.4784, 0.6531, 0.5686], ["O", 0.8247, 0.9995, 0.8982], ["O", 0.3908, 0.5568, 0.4892], ["O", 0.8885, 0.3944, 0.9875], ["B", 0.8371, 0.0928, 0.7507], ["O", 0.3674, 0.9274, 0.4772], ["O", 0.8204, 0.0216, 0.6732], ["O", 0.4974, 0.4916, 0.6906], ["O", 0.8014, 0.7729, 0.5583], ["O", 0.6379, 0.7508, 0.7176], ["B", 0.2729, 0.554, 0.6568], ["O", 0.7154, 0.099, 0.8287], ["B", 0.5927, 0.0862, 0.4445], ["O", 0.9316, 0.664, 0.7871], ["O", 0.173, 0.3419, 0.852], ["O", 0.1082, 0.2215, 0.7077], ["B", 0.3231, 0.6203, 0.47], ["O", 0.8988, 0.622, 0.7289], ["O", 0.634, 0.427, 0.6067], ["O", 0.3673, 0.8667, 0.9854], ["O", 0.2435, 0.9033, 0.746], ["B", 0.7224, 0.4228, 0.7168], ["B", 0.5178, 0.4064, 0.7123], ["B", 0.8825, 0.4679, 0.9606], ["O", 0.0294, 0.6845, 0.9738], ["B", 0.8595, 0.8988, 0.8843], ["O", 0.7273, 0.0769, 0.7453], ["B", 0.3887, 0.4733, 0.5131], ["O", 0.8, 0.7724, 0.6191], ["B", 0.2919, 0.2901, 0.5233], ["B", 0.6954, 0.7974, 0.6282], ["O", 0.1682, 0.1583, 0.919], ["O", 0.5784, 0.9876, 0.5659], ["O", 0.714, 0.8884, 0.7544], ["O", 0.4337, 0.3439, 0.7248], ["O", 0.6427, 0.1191, 0.4732], ["O", 0.214, 0.0866, 0.4569], ["B", 0.9505, 0.7143, 0.4799], ["O", 0.8813, 0.1871, 0.7387], ["O", 0.2986, 0.2132, 0.6141], ["O", 0.9588, 0.8279, 0.5895], ["B", 0.3736, 0.6861, 0.5673], ["O", 0.5207, 0.7679, 0.7805], ["B", 0.5211, 0.5591, 0.5558], ["B", 0.3105, 0.3315, 0.9558], ["O", 0.7432, 0.5269, 0.7078], ["B", 0.8266, 0.7582, 0.5247], ["B", 0.037, 0.5237, 0.9151], ["O", 0.1255, 0.0383, 0.7247], ["O", 0.2099, 0.0515, 0.9664], ["O", 0.6244, 0.1153, 0.4117], ["B", 0.151, 0.8652, 0.9079], ["O", 0.1781, 0.1285, 0.5745], ["O", 0.4635, 0.3545, 0.7851], ["B", 0.1675, 0.2548, 0.8298], ["B", 0.61, 0.7943, 0.6865], ["B", 0.6966, 0.7801, 0.7458], ["B", 0.9302, 0.0056, 0.677], ["O", 0.6925, 0.029, 0.9672], ["O", 0.3513, 0.78, 0.549], ["B", 0.2691, 0.8796, 0.4837], ["O", 0.9094, 0.5269, 0.6762], ["O", 0.2207, 0.6461, 0.4845], ["B", 0.2923, 0.1666, 0.7844], ["B", 0.5236, 0.3164, 0.8118], ["O", 0.2593, 0.0611, 0.783], ["O", 0.449, 0.9229, 0.6071], ["O", 0.5423, 0.2701, 0.9593], ["O", 0.5038, 0.0134, 0.4418], ["O", 0.2851, 0.1387, 0.6707], ["O", 0.353, 0.663, 0.4392], ["B", 0.9812, 0.2298, 0.845], ["O", 0.41, 0.0156, 0.6959], ["O", 0.034, 0.2217, 0.9576], ["O", 0.4584, 0.4791, 0.5407], ["O", 0.6389, 0.2317, 0.8666], ["B", 0.7925, 0.3101, 0.5739], ["O", 0.317, 0.2458, 0.4474], ["B", 0.041, 0.8808, 0.6057], ["O", 0.7592, 0.7071, 0.7638], ["O", 0.8728, 0.9919, 0.8257], ["B", 0.4643, 0.8764, 0.9684], ["O", 0.0198, 0.4781, 0.6299], ["O", 0.3245, 0.3851, 0.5074], ["O", 0.2849, 0.286, 0.5585], ["O", 0.0931, 0.8423, 0.6352], ["O", 0.6035, 0.2843, 0.6452], ["B", 0.5778, 0.1808, 0.6554], ["B", 0.6674, 0.9826, 0.7438], ["O", 0.9333, 0.7442, 0.5135], ["B", 0.2537, 0.2081, 0.5816], ["B", 0.9859, 0.4586, 0.6635], ["O", 0.3779, 0.3124, 0.9291], ["O", 0.9671, 0.9017, 0.677], ["B", 0.8935, 0.309, 0.4456], ["O", 0.2908, 0.6274, 0.5821], ["O", 0.7927, 0.5328, 0.9592], ["B", 0.8256, 0.0916, 0.8327], ["O", 0.9239, 0.4064, 0.4308], ["B", 0.1895, 0.0553, 0.9319], ["O", 0.964, 0.4734, 0.9362], ["O", 0.3828, 0.9185, 0.7878], ["B", 0.1578, 0.7262, 0.4709], ["B", 0.0973, 0.2903, 0.6797], ["O", 0.9055, 0.0213, 0.7659], ["B", 0.4211, 0.3005, 0.757], ["O", 0.0402, 0.0919, 0.4833], ["B", 0.6208, 0.1256, 0.508], ["O", 0.9497, 0.854, 0.79], ["O", 0.6375, 0.8689, 0.6087], ["O", 0.7896, 0.2144, 0.6845], ["B", 0.4029, 0.517, 0.6752], ["O", 0.6596, 0.751, 0.6581], ["B", 0.0824, 0.3762, 0.87], ["B", 0.7579, 0.114, 0.6729], ["O", 0.3202, 0.4505, 0.6613], ["B", 0.8069, 0.1806, 0.5286], ["O", 0.0515, 0.7157, 0.4653], ["O", 0.9619, 0.8654, 0.8804], ["O", 0.8724, 0.874, 0.987], ["O", 0.9859, 0.3201, 0.866], ["B", 0.1336, 0.2316, 0.9438], ["O", 0.6283, 0.9657, 0.9127], ["O", 0.6534, 0.1005, 0.6611], ["O", 0.621, 0.3798, 0.7217], ["O", 0.2631, 0.9689, 0.5996], ["B", 0.8511, 0.5583, 0.7046], ["O", 0.5057, 0.9777, 0.9599], ["O", 0.3568, 0.3731, 0.9872], ["B", 0.7258, 0.9417, 0.8989], ["B", 0.4173, 0.94, 0.4462], ["B", 0.6484, 0.1857, 0.8344], ["O", 0.866, 0.6855, 0.4589], ["O", 0.7698, 0.4135, 0.5628], ["O", 0.5192, 0.0992, 0.5194], ["O", 0.0704, 0.6305, 0.9169], ["O", 0.5473, 0.3527, 0.9038], ["B", 0.9063, 0.954, 0.7941], ["O", 0.8544, 0.2448, 0.5531], ["O", 0.5626, 0.9934, 0.732], ["B", 0.0993, 0.5492, 0.6217], ["B", 0.2649, 0.1796, 0.4696], ["B", 0.1725, 0.0264, 0.5884], ["O", 0.8757, 0.8855, 0.4148], ["B", 0.7636, 0.7294, 0.4669], ["O", 0.5258, 0.785, 0.9622], ["B", 0.5054, 0.961, 0.7034], ["B", 0.6794, 0.4637, 0.5763], ["O", 0.1528, 0.8703, 0.6932], ["O", 0.1614, 0.7498, 0.5576], ["O", 0.1426, 0.817, 0.8756], ["B", 0.1713, 0.938, 0.7209], ["O", 0.7431, 0.7568, 0.5008], ["O", 0.0917, 0.4647, 0.8904], ["O", 0.4704, 0.1612, 0.6592], ["O", 0.2014, 0.3159, 0.9557], ["B", 0.611, 0.992, 0.9471], ["O", 0.1195, 0.8096, 0.9372], ["O", 0.1576, 0.2731, 0.6504], ["O", 0.7981, 0.2588, 0.4377], ["O", 0.631, 0.5453, 0.5587], ["O", 0.5367, 0.8777, 0.6826], ["O", 0.0242, 0.3737, 0.6828], ["O", 0.8821, 0.1822, 0.8415], ["B", 0.0713, 0.7081, 0.9424], ["B", 0.1023, 0.0781, 0.454], ["B", 0.2447, 0.8032, 0.5415], ["O", 0.7485, 0.2704, 0.6041], ["O", 0.6956, 0.1656, 0.5304], ["O", 0.3635, 0.2056, 0.7601], ["O", 0.7592, 0.8441, 0.8831], ["B", 0.9633, 0.7533, 0.8051], ["B", 0.5703, 0.3193, 0.8713], ["O", 0.2626, 0.2006, 0.5043], ["O", 0.2229, 0.877, 0.5157], ["O", 0.9622, 0.2624, 0.4696], ["O", 0.3926, 0.8908, 0.4156], ["O", 0.9999, 0.0926, 0.6797], ["B", 0.8548, 0.7917, 0.5889], ["O", 0.0732, 0.9775, 0.5911], ["B", 0.3692, 0.98, 0.59], ["O", 0.0577, 0.0591, 0.423], ["O", 0.101, 0.597, 0.5896], ["O", 0.0722, 0.1953, 0.8273], ["B", 0.0792, 0.1153, 0.7042]]}, "structure_after_r2scan": {"lattice_angstrom": [[12.272, 0.0, 0.0], [0.0, 12.272, 0.0], [0.0, 0.0, 38.558]], "sites_fractional": [["Ga", 0.9654, 0.969, 0.3939], ["Ga", 0.2876, 0.2753, 0.4006], ["Ga", 0.9774, 0.4724, 0.3916], ["Ga", 0.2761, 0.7933, 0.4105], ["Ga", 0.5113, 0.0017, 0.387], ["Ga", 0.7332, 0.2229, 0.396], ["Ga", 0.4628, 0.4732, 0.3845], ["Ga", 0.7703, 0.779, 0.4003], ["Sb", 0.1338, 0.3688, 0.3599], ["Sb", 0.3719, 0.129, 0.3569], ["Sb", 0.1279, 0.8673, 0.3616], ["Sb", 0.3684, 0.6408, 0.3577], ["Sb", 0.6307, 0.3725, 0.358], ["Sb", 0.8732, 0.1214, 0.3556], ["Sb", 0.6329, 0.866, 0.3546], ["Sb", 0.8722, 0.6292, 0.3605], ["Ga", 0.0013, 0.2507, 0.3187], ["Ga", 0.2446, 0.996, 0.3196], ["Ga", 0.004, 0.7474, 0.3196], ["Ga", 0.2498, 0.5041, 0.3192], ["Ga", 0.5017, 0.251, 0.318], ["Ga", 0.7489, 0.0004, 0.3167], ["Ga", 0.4989, 0.7477, 0.3169], ["Ga", 0.7521, 0.5026, 0.3187], ["Sb", 0.125, 0.125, 0.2785], ["Sb", 0.375, 0.375, 0.2785], ["Sb", 0.125, 0.625, 0.2785], ["Sb", 0.375, 0.875, 0.2785], ["Sb", 0.625, 0.125, 0.2785], ["Sb", 0.875, 0.375, 0.2785], ["Sb", 0.625, 0.625, 0.2785], ["Sb", 0.875, 0.875, 0.2785], ["Ga", 0.0, 0.0, 0.2387], ["Ga", 0.25, 0.25, 0.2387], ["Ga", 0.0, 0.5, 0.2387], ["Ga", 0.25, 0.75, 0.2387], ["Ga", 0.5, 0.0, 0.2387], ["Ga", 0.75, 0.25, 0.2387], ["Ga", 0.5, 0.5, 0.2387], ["Ga", 0.75, 0.75, 0.2387], ["Sb", 0.125, 0.375, 0.1989], ["Sb", 0.375, 0.125, 0.1989], ["Sb", 0.125, 0.875, 0.1989], ["Sb", 0.375, 0.625, 0.1989], ["Sb", 0.625, 0.375, 0.1989], ["Sb", 0.875, 0.125, 0.1989], ["Sb", 0.625, 0.875, 0.1989], ["Sb", 0.875, 0.625, 0.1989], ["Ga", 0.0, 0.25, 0.1591], ["Ga", 0.25, 0.0, 0.1591], ["Ga", 0.0, 0.75, 0.1591], ["Ga", 0.25, 0.5, 0.1591], ["Ga", 0.5, 0.25, 0.1591], ["Ga", 0.75, 0.0, 0.1591], ["Ga", 0.5, 0.75, 0.1591], ["Ga", 0.75, 0.5, 0.1591], ["Sb", 0.125, 0.125, 0.1194], ["Sb", 0.375, 0.375, 0.1194], ["Sb", 0.125, 0.625, 0.1194], ["Sb", 0.375, 0.875, 0.1194], ["Sb", 0.625, 0.125, 0.1194], ["Sb", 0.875, 0.375, 0.1194], ["Sb", 0.625, 0.625, 0.1194], ["Sb", 0.875, 0.875, 0.1194], ["Ga", 0.9972, 0.0062, 0.0784], ["Ga", 0.252, 0.2449, 0.0795], ["Ga", 0.9978, 0.5024, 0.0799], ["Ga", 0.2502, 0.7487, 0.0783], ["Ga", 0.5003, 0.0003, 0.0789], ["Ga", 0.7483, 0.2514, 0.0778], ["Ga", 0.4983, 0.502, 0.0794], ["Ga", 0.7494, 0.7515, 0.0824], ["Sb", 0.1149, 0.3666, 0.0416], ["Sb", 0.3738, 0.1202, 0.0382], ["Sb", 0.1222, 0.8752, 0.0407], ["Sb", 0.3898, 0.636, 0.0365], ["Sb", 0.6326, 0.3923, 0.0387], ["Sb", 0.8721, 0.1284, 0.0368], ["Sb", 0.6255, 0.8666, 0.0423], ["Sb", 0.8684, 0.628, 0.0431], ["Ga", 0.9721, 0.2783, 0.9965], ["Ga", 0.2664, 0.9682, 0.9998], ["Ga", 0.9685, 0.775, 0.0037], ["Ga", 0.2808, 0.466, 0.0153], ["Ga", 0.4886, 0.2736, 0.006], ["Ga", 0.7709, 0.9664, 0.0018], ["Ga", 0.5722, 0.7017, 0.9966], ["Ga", 0.716, 0.5586, 0.9983], ["O", 0.2272, 0.2359, 0.8034], ["B", 0.4791, 0.0522, 0.5455], ["B", 0.4252, 0.8413, 0.7734], ["O", 0.5802, 0.1975, 0.8013], ["O", 0.1778, 0.6585, 0.6451], ["O", 0.1646, 0.9683, 0.9065], ["B", 0.259, 0.9641, 0.7627], ["O", 0.376, 0.0612, 0.5587], ["O", 0.8526, 0.1469, 0.505], ["O", 0.4975, 0.3059, 0.8455], ["B", 0.3622, 0.1416, 0.6754], ["B", 0.1762, 0.692, 0.5713], ["O", 0.3845, 0.3816, 0.4089], ["O", 0.2012, 0.8566, 0.4515], ["O", 0.0058, 0.758, 0.8241], ["B", 0.0083, 0.7976, 0.8568], ["B", 0.2213, 0.2464, 0.6453], ["B", 0.6325, 0.3562, 0.617], ["O", 0.682, 0.7336, 0.4364], ["O", 0.7769, 0.3801, 0.7326], ["B", 0.7906, 0.2761, 0.7217], ["B", 0.0334, 0.9079, 0.6585], ["B", 0.9415, 0.1702, 0.4856], ["B", 0.7967, 0.6826, 0.7614], ["O", 0.3426, 0.6756, 0.6813], ["B", 0.5253, 0.9204, 0.5888], ["B", 0.491, 0.2619, 0.9344], ["O", 0.461, 0.664, 0.5469], ["O", 0.7853, 0.9633, 0.8797], ["O", 0.3315, 0.5674, 0.4873], ["O", 0.887, 0.3967, 0.9895], ["B", 0.8002, 0.0989, 0.7474], ["O", 0.3619, 0.9535, 0.4753], ["O", 0.7848, 0.0667, 0.6674], ["O", 0.4648, 0.5329, 0.7038], ["O", 0.7743, 0.7604, 0.5558], ["O", 0.594, 0.7678, 0.7146], ["B", 0.2602, 0.6192, 0.6637], ["O", 0.7324, 0.0889, 0.8148], ["B", 0.5914, 0.0944, 0.4422], ["O", 0.8658, 0.6761, 0.7901], ["O", 0.1534, 0.3397, 0.8482], ["O", 0.0772, 0.2552, 0.7068], ["B", 0.2758, 0.6399, 0.4677], ["O", 0.8446, 0.6521, 0.7304], ["O", 0.6033, 0.4474, 0.5987], ["O", 0.3631, 0.8633, 0.988], ["O", 0.2078, 0.9207, 0.7351], ["B", 0.6919, 0.4414, 0.7194], ["B", 0.4853, 0.4347, 0.7191], ["B", 0.8816, 0.4667, 0.9616], ["O", 0.0243, 0.679, 0.9726], ["B", 0.8219, 0.8547, 0.8845], ["O", 0.6925, 0.0839, 0.7387], ["B", 0.3552, 0.4764, 0.5059], ["O", 0.7816, 0.8025, 0.615], ["B", 0.2774, 0.2919, 0.52], ["B", 0.6754, 0.8132, 0.6252], ["O", 0.1622, 0.1556, 0.9196], ["O", 0.5543, 0.9856, 0.5608], ["O", 0.6648, 0.9002, 0.7545], ["O", 0.4007, 0.3703, 0.7294], ["O", 0.6309, 0.1389, 0.4711], ["O", 0.1989, 0.0517, 0.4656], ["B", 0.9336, 0.7445, 0.4774], ["O", 0.8409, 0.2015, 0.7426], ["O", 0.2694, 0.2501, 0.6133], ["O", 0.9258, 0.858, 0.5783], ["B", 0.3579, 0.7018, 0.5496], ["O", 0.5086, 0.7853, 0.7712], ["B", 0.5026, 0.5637, 0.5408], ["B", 0.3122, 0.3115, 0.9589], ["O", 0.7141, 0.5366, 0.7035], ["B", 0.8018, 0.7486, 0.5222], ["B", 0.0274, 0.5182, 0.9139], ["O", 0.0945, 0.0678, 0.7194], ["O", 0.2029, 0.0366, 0.9644], ["O", 0.6233, 0.1216, 0.4094], ["B", 0.1203, 0.8671, 0.9043], ["O", 0.1588, 0.1536, 0.5733], ["O", 0.4462, 0.3282, 0.7871], ["B", 0.1448, 0.252, 0.8264], ["B", 0.5884, 0.8188, 0.6839], ["B", 0.6251, 0.7911, 0.7489], ["B", 0.8944, 0.0501, 0.6707], ["O", 0.6942, 0.0178, 0.9655], ["O", 0.3341, 0.7978, 0.533], ["B", 0.2467, 0.9429, 0.4779], ["O", 0.8879, 0.568, 0.6776], ["O", 0.1824, 0.6862, 0.4822], ["B", 0.2643, 0.167, 0.7787], ["B", 0.5071, 0.277, 0.8113], ["O", 0.2386, 0.059, 0.7785], ["O", 0.4182, 0.9222, 0.5999], ["O", 0.5473, 0.2479, 0.9641], ["O", 0.514, 0.0099, 0.4398], ["O", 0.2555, 0.1694, 0.6688], ["O", 0.3082, 0.6678, 0.4354], ["B", 0.9696, 0.2129, 0.8494], ["O", 0.3874, 0.0402, 0.6866], ["O", 0.0291, 0.2202, 0.958], ["O", 0.4422, 0.4781, 0.5281], ["O", 0.6351, 0.177, 0.86], ["B", 0.767, 0.318, 0.5745], ["O", 0.2546, 0.2235, 0.4432], ["B", 0.0086, 0.9058, 0.596], ["O", 0.6931, 0.7144, 0.7657], ["O", 0.8948, 0.9887, 0.8167], ["B", 0.4592, 0.8747, 0.9708], ["O", 0.0239, 0.5416, 0.6363], ["O", 0.2989, 0.3821, 0.5003], ["O", 0.2744, 0.2999, 0.555], ["O", 0.0525, 0.8658, 0.6264], ["O", 0.5701, 0.3283, 0.6443], ["B", 0.5426, 0.2308, 0.6592], ["B", 0.6272, 0.9937, 0.7414], ["O", 0.909, 0.7579, 0.5115], ["B", 0.2345, 0.2325, 0.5804], ["B", 0.9752, 0.5101, 0.6667], ["O", 0.3772, 0.2691, 0.9343], ["O", 0.9306, 0.9483, 0.6644], ["B", 0.8911, 0.3132, 0.4438], ["O", 0.2797, 0.6484, 0.5686], ["O", 0.7936, 0.5341, 0.9593], ["B", 0.8347, 0.0751, 0.8289], ["O", 0.9206, 0.4094, 0.4285], ["B", 0.1773, 0.0494, 0.9306], ["O", 0.9625, 0.4657, 0.937], ["O", 0.3392, 0.8974, 0.7786], ["B", 0.1353, 0.7751, 0.4673], ["B", 0.075, 0.3319, 0.6809], ["O", 0.87, 0.0184, 0.7561], ["B", 0.395, 0.3011, 0.7571], ["O", 0.019, 0.0909, 0.4833], ["B", 0.606, 0.1391, 0.5059], ["O", 0.9287, 0.8495, 0.7755], ["O", 0.6007, 0.8566, 0.6031], ["O", 0.7532, 0.2498, 0.6892], ["B", 0.3759, 0.5679, 0.6873], ["O", 0.6519, 0.7782, 0.6576], ["B", 0.0682, 0.3673, 0.8697], ["B", 0.7205, 0.1551, 0.6738], ["O", 0.2921, 0.511, 0.6702], ["B", 0.7901, 0.1905, 0.53], ["O", 0.0276, 0.7837, 0.4635], ["O", 0.9136, 0.8056, 0.876], ["O", 0.874, 0.8734, 0.9876], ["O", 0.977, 0.3026, 0.8707], ["B", 0.1304, 0.227, 0.9453], ["O", 0.6091, 0.969, 0.913], ["O", 0.614, 0.1464, 0.6632], ["O", 0.5893, 0.3998, 0.7242], ["O", 0.2371, 0.9847, 0.5933], ["B", 0.8159, 0.5851, 0.7041], ["O", 0.502, 0.9771, 0.9643], ["O", 0.3605, 0.3661, 0.9877], ["B", 0.6985, 0.9218, 0.8997], ["B", 0.4173, 0.9489, 0.4457], ["B", 0.6504, 0.1549, 0.8257], ["O", 0.8591, 0.6995, 0.4552], ["O", 0.7449, 0.4144, 0.5579], ["O", 0.5045, 0.1091, 0.5161], ["O", 0.0551, 0.6268, 0.9144], ["O", 0.5446, 0.2695, 0.9041], ["B", 0.8958, 0.9522, 0.7831], ["O", 0.8327, 0.2453, 0.5575], ["O", 0.5202, 0.008, 0.7299], ["B", 0.0997, 0.6109, 0.6241], ["B", 0.2424, 0.1636, 0.471], ["B", 0.149, 0.0474, 0.583], ["O", 0.8554, 0.8923, 0.4119], ["B", 0.7488, 0.7186, 0.4635], ["O", 0.519, 0.7843, 0.9621], ["B", 0.4797, 0.9863, 0.6976], ["B", 0.6538, 0.4713, 0.5678], ["O", 0.1124, 0.9069, 0.6832], ["O", 0.1509, 0.7856, 0.5533], ["O", 0.1041, 0.8271, 0.8714], ["B", 0.1345, 0.967, 0.7122], ["O", 0.7214, 0.7305, 0.4978], ["O", 0.0787, 0.4602, 0.8883], ["O", 0.4367, 0.2217, 0.6684], ["O", 0.2019, 0.3056, 0.9588], ["B", 0.6034, 0.9884, 0.9484], ["O", 0.0927, 0.8092, 0.9334], ["O", 0.137, 0.3167, 0.6516], ["O", 0.7974, 0.2603, 0.4358], ["O", 0.611, 0.547, 0.5465], ["O", 0.5243, 0.9089, 0.6767], ["O", 0.0081, 0.4198, 0.6849], ["O", 0.8761, 0.1549, 0.8497], ["B", 0.0548, 0.7044, 0.9399], ["B", 0.0823, 0.0585, 0.4567], ["B", 0.2277, 0.8333, 0.5322], ["O", 0.719, 0.2929, 0.6056], ["O", 0.6784, 0.1764, 0.5296], ["O", 0.3337, 0.2077, 0.754], ["O", 0.7333, 0.8134, 0.9032], ["B", 0.9329, 0.7601, 0.7975], ["B", 0.5572, 0.251, 0.8701], ["O", 0.2559, 0.193, 0.5043], ["O", 0.1992, 0.9143, 0.5102], ["O", 0.9582, 0.2672, 0.4686], ["O", 0.3914, 0.8971, 0.4154], ["O", 0.963, 0.1351, 0.6779], ["B", 0.8292, 0.8068, 0.5833], ["O", 0.0484, 0.0014, 0.5824], ["B", 0.3438, 0.9901, 0.5845], ["O", 0.0551, 0.039, 0.4246], ["O", 0.0979, 0.6408, 0.59], ["O", 0.0536, 0.1872, 0.827], ["B", 0.0458, 0.1504, 0.7014]]}, "definitions": "The barrier for holes is the channel's valence edge less the insulator's, and that for electrons is the insulator's conduction edge less the channel's. By our own rule, the glass's valence edge passes over one filled level for every 20 anions, which in oxides usually puts it 0.2 to 0.7 eV under the highest, and with nitrogen can put it further. Its conduction edge passes over up to as many empty levels that are spread over fewer than ten atoms.", "run_times": ["r²SCAN and HSE06 on the channel's crystal in our DFT code (8 atoms): 64 s on 16 vCPUs (AMD EPYC).", "melt, quench and vibrations of the glass with PET-MAD, 6 runs (130 atoms): 1,594 to 1,760 s each on 4 vCPUs (Intel Xeon).", "r²SCAN relaxation of the glass in our DFT code, 6 runs (130 atoms): 505 to 1,236 s each on 16 vCPUs (AMD EPYC, Intel Xeon).", "levels of the glass in our DFT code, once with HSE06 and twice with dielectric-dependent PBE0, 6 runs (130 atoms): 222 to 370 s each on 16 vCPUs (AMD EPYC, Intel Xeon).", "melt and quench of the insulator on the channel with PET-MAD, 10 runs (300 atoms): 920 to 3,719 s each on 16 vCPUs (AMD EPYC, Intel Xeon).", "r²SCAN relaxation of the stack in our DFT code, 10 runs (300 atoms): 306 to 922 s each on 16 vCPUs (AMD EPYC, Intel Xeon)."]}